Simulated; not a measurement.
{"material": "amorphous Si₅₅C₄₅ at 2.680 g/cm³", "nominal_atomic_percent": {"C": 45.0, "Si": 55.0}, "how_its_cells_were_made": "Learned potentials (NEPs) cooled 6 melts of about 100 atoms (starting temperature 3400 to 3800 K) at 8.2 to 520 K/ps, at the stated density. Of several coolings of each, the amorphous one of lowest energy was annealed by the learned potential PET-MAD. The amorphous ones were 1 from NEP89 and 5 from the NEP fitted to PBEsol. VASP, in r²SCAN+rVV10 without spin, then relaxed each glass's atoms at 0 K. Springs hindered gas molecules from forming while it was hot. The density is an input. So fast a quench leaves far more dangling bonds than a real film has, and the composition may really crystallise or unmix.", "cell": "Number 5 of 6. One cell's values scatter about the glass's.", "atoms_in_the_cell": {"C": 45, "Si": 55}, "structure": {"method": "A learned potential's quench, last relaxed in r²SCAN+rVV10 by our DFT code.", "cubic_cell_side_angstrom": 10.891, "positions_angstrom": {"C": [[7.98, 3.29, 8.27], [0.82, 4.16, 3.64], [1.38, 1.26, 1.57], [6.5, 4.86, 3.04], [5.4, 1.3, 8.92], [5.62, 10.72, 1.1], [3.26, 8.19, 1.56], [1.24, 6.28, 9.28], [3.68, 5.95, 3.69], [10.05, 0.59, 3.82], [9.14, 3.56, 2.26], [8.16, 9.01, 7.68], [0.45, 8.6, 0.84], [1.81, 9.85, 3.81], [4.69, 8.39, 4.58], [2.84, 1.89, 1.34], [10.29, 8.43, 9.06], [2.17, 8.98, 8.61], [6.92, 2.91, 0.31], [7.89, 7.06, 4.83], [4.42, 6.93, 9.43], [9.85, 1.75, 10.26], [4.27, 4.87, 0.88], [7.22, 1.83, 3.3], [9.38, 4.85, 10.22], [9.79, 9.2, 5.27], [1.19, 3.78, 0.12], [3.52, 4.07, 8.13], [8.27, 9.29, 0.24], [8.82, 6.71, 1.84], [5.56, 5.49, 6.09], [2.85, 6.49, 6.71], [5.7, 2.48, 6.22], [2.11, 1.22, 9.2], [4.49, 0.7, 3.98], [9.33, 6.09, 7.42], [0.58, 7.29, 3.7], [5.78, 7.51, 1.54], [8.47, 3.85, 5.34], [3.47, 10.84, 6.56], [0.02, 0.32, 7.41], [7.91, 0.8, 6.27], [2.91, 2.98, 5.74], [0.26, 3.59, 7.92], [7.21, 9.71, 3.21]], "Si": [[1.78, 5.84, 3.53], [4.4, 7.59, 2.9], [4.29, 6.81, 0.47], [0.94, 4.86, 1.69], [1.03, 0.64, 3.38], [1.52, 8.5, 2.29], [9.6, 8.5, 1.35], [0.26, 1.79, 8.64], [7.24, 3.33, 2.18], [6.62, 8.66, 4.67], [1.97, 10.72, 7.84], [10.87, 6.99, 7.99], [4.19, 6.61, 5.44], [3.07, 3.45, 0.28], [4.17, 1.49, 5.71], [1.94, 2.74, 4.15], [8.3, 6.0, 9.06], [2.4, 0.53, 0.14], [7.01, 6.14, 1.69], [9.2, 4.14, 7.13], [9.04, 1.89, 3.06], [0.73, 8.72, 4.92], [8.47, 8.25, 9.51], [0.94, 8.17, 10.0], [5.95, 4.54, 10.86], [3.56, 10.03, 4.69], [6.98, 10.05, 6.63], [4.97, 10.53, 7.81], [9.5, 6.65, 3.61], [6.74, 9.2, 1.4], [9.13, 9.73, 3.48], [4.58, 3.96, 6.49], [9.82, 4.33, 3.96], [6.35, 1.08, 10.62], [3.79, 2.2, 2.9], [7.08, 5.31, 4.92], [6.78, 2.04, 7.7], [1.73, 7.94, 6.92], [5.93, 5.78, 8.83], [4.62, 4.56, 2.76], [3.97, 9.75, 0.55], [6.08, 0.35, 2.99], [4.0, 8.81, 9.18], [7.3, 2.24, 5.2], [8.62, 0.15, 10.21], [3.71, 2.45, 9.17], [9.64, 5.18, 1.16], [8.79, 7.76, 6.35], [2.0, 3.8, 7.09], [3.02, 5.94, 8.48], [8.51, 3.17, 10.0], [0.33, 4.7, 9.6], [9.71, 0.16, 5.84], [9.69, 10.0, 8.33], [0.22, 2.28, 0.6]]}}, "density": {"method": "It's an input.", "g_per_cm3": 2.68}, "pressure": {"method": "The static pressure at that density, in r²SCAN+rVV10 by our DFT code.", "known_error": "It was within 1.5 GPa of VASP's in 19 films. It depends on the quench, and isn't a prediction of a deposited film's stress.", "caution": "Some of these results are doubtful; see the notes after them.", "gpa": -10.8, "notes_on_the_results": {"caution": ["At this density the quenched network is strongly stretched, so the values below aren't those of a film that is free of stress."]}}, "thermal_conductivity": {"method": "Calculated by the harmonic theory of Allen and Feldman, in r²SCAN+rVV10 without spin, by our plane-wave PAW DFT code. That relaxed the cell's atoms again at its volume, to 0.003 eV/Å, and found its force constants by perturbation theory, at 500 eV and the k-point (¼, ¼, ¼). They were interpolated to 4×4×4 wavevectors, with the long-ranged forces of the Born charges. A mode's diffusivity sums its couplings to the others by the heat flux, and we gave that sum's delta function a Gaussian's standard deviation of 1.6 meV, which is four spacings of the lower half of the modes. The modes have Bose–Einstein statistics, and the structure is frozen at every temperature. Anharmonicity, the long free paths of sound waves, any electrons' heat and a film's interfaces are left out.", "known_error": "It failed its check, and can read far too low. For 17 films of silicon nitride, silicon and carbon at room temperature, it gave a median 0.7 of the measured value, and 0.4 to 1.0 for eight in ten. It told them apart no better than one constant does. Hydrogenated silicon came out at a third of the measured value, and a bulk diamond-like carbon at under a tenth. Three carbon films read 0.8 to 1.5 at room temperature, and 0.4 to 0.9 at 100 K.", "cautions": ["Some of these results are doubtful; see the notes after them."], "at_300_k_w_per_m_k": 1.24, "along_x_y_and_z_at_300_k_w_per_m_k": [1.3, 1.27, 1.14], "by_temperature_w_per_m_k": {"100 K": 0.51, "150 K": 0.804, "200 K": 1.01, "250 K": 1.14, "300 K": 1.24, "400 K": 1.35, "500 K": 1.41, "600 K": 1.45}, "notes_on_the_results": {"cautions": ["In this cell, halving or doubling the Gaussian changes the value at 300 K by 11%.", "In this cell, halving or doubling the Gaussian changes the value at 100 K by 22%."]}}, "dielectric_response": {"method": "Perturbation theory in r²SCAN+rVV10 by our DFT code, on a shifted 2×2×2 mesh, with the ions' part from the harmonic modes at Γ. One soft mode can dominate that part in a cell.", "known_error": "These weren't checked against measurements, and defect levels in a quenched cell's gap can inflate them. In 16 cells the electronic constant was a median 7% above that of a method in VASP, and the static one 11%.", "electronic_dielectric_constant": 9.5, "static_dielectric_constant": 14.7, "mean_born_charges_e": {"C": -2.81, "Si": 2.3}}, "run_times": ["r²SCAN+rVV10 relaxation, perturbation theory with a field and Allen–Feldman sums in our DFT code (100 atoms): 584 s on 16 vCPUs (AMD EPYC)."]}